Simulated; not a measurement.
{"formula": "SrMgF4", "space_group": "Cmcm", "property": "electric field gradients and quadrupole couplings", "method": {"name": "r²SCAN", "program": "dft", "known_error": "In our tests on 74 crystals, 83 quadrupole couplings of various elements lay typically 10% from the measured ones, and within 25% four times in five, though small ones can be far off."}, "notes": ["The gradients are for atoms at rest. Vzz is the tensor's principal value of largest size. A coupling is the size of eQVzz/h, for the isotope's tabulated quadrupole moment Q (Stone, IAEA, INDC(NDS)-0833, 2021). A site's number counts its element's sites in the structure's order.", "The remaining notes are on the crystal's structure and ground state.", "A real form can lie above another if it is made at high pressure or temperature. DFT can also misrank two forms, as r²SCAN puts rutile above anatase, and hcp Co above bcc.", "The gap of a halide in r²SCAN is typically 25 to 35% too narrow, by our tests."], "caution": "Some of these results are doubtful; see the notes after them.", "values": {"sites": {"Sr": {"Vzz_1e21_V_per_m2": 8.58, "asymmetry": 0.56, "isotope": "87Sr", "quadrupole_coupling_size_MHz": 63.3, "highest_NQR_line_MHz": 10.3}, "Mg": {"Vzz_1e21_V_per_m2": 1.02, "asymmetry": 0.01, "Vzz_axis": "along a (towards a neighbouring F)", "isotope": "25Mg", "quadrupole_coupling_size_MHz": 4.93, "highest_NQR_line_MHz": 1.48}, "F1": {"Vzz_1e21_V_per_m2": 3.2, "asymmetry": 0.13}, "F2": {"Vzz_1e21_V_per_m2": 3.36, "asymmetry": 1.0}, "F3": {"Vzz_1e21_V_per_m2": -1.1, "asymmetry": 0.5}}}, "structure": {"cell": {"a": 4.031, "b": 14.581, "c": 5.511}, "sites": [["Sr", "4c", 0, 0.3358, 0.25], ["Mg", "4c", 0, 0.0904, 0.25], ["F", "4a", 0, 0, 0], ["F", "4c", 0, 0.6, 0.25], ["F", "8f", 0, 0.1873, 0.0014]], "relaxed_in": "r²SCAN", "starting_structure": "a calculated one from the Materials Project"}, "ground_state": {"method": "r²SCAN", "program": "dft", "energy_above_hull_meV_per_atom": 54, "magnetic_order": "none"}, "notes_on_the_results": {"notes": ["Where the asymmetry is near 1, Vzz's sign and axis say little.", "The remaining notes are on the crystal's structure and ground state.", "Another structure of this formula, a measured one (COD 2012071) in space group P2_1, lies 38 meV per atom below the crystal."]}, "run_times": {"this_property": ["r²SCAN single point with electric field gradients (12 atoms, 240 k-points): 10 s on 4 vCPUs (AMD EPYC)."]}}